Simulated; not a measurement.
{"formula": "Y6Te2Se", "space_group": "C2/m", "property": "relaxed structure and formation energy", "method": {"name": "r²SCAN+rVV10", "program": "dft"}, "notes": ["A learned potential took the relaxation's first steps, and DFT finished it. No distortion of lower symmetry was looked for, except any that an order of spins or orbitals brings, so the crystal may be unstable against one.", "The values with spin–orbit coupling rest on a further run, with no atom moved. All the others leave it out.", "The hull is built from a list of measured and predicted phases of these elements, in the same method. Most of those were relaxed by a learned potential and then loosely by DFT, which in a few left the potential's cell as it was.", "In our tests the cohesive energies of 22 transition metals missed by 0.4 eV per atom on average, and a compound carries its elements' errors in proportion.", "The states at the Fermi level are averaged over about 0.1 eV.", "A label such as Y1 counts that element's sites, in the structure's order.", "The formation energy is relative to hcp Y (ferromagnetic in r²SCAN+rVV10, unlike the real metal; the moments lower that metal by about 40 meV per Y atom), trigonal Te and trigonal Se.", "Our list of phases has no other structure of this formula, so none was compared."], "structure": {"cell": {"a": 12.464, "b": 4.063, "c": 9.943, "beta": 92.91}, "sites": [["Y", "4i", 0.0551, 0, 0.2777], ["Y", "4i", 0.3574, 0, 0.0609], ["Y", "4i", 0.3606, 0, 0.4528], ["Te", "4i", 0.2534, 0, 0.7511], ["Se", "2a", 0, 0, 0]], "relaxed_in": "r²SCAN+rVV10", "before_relaxation": {"source": "a calculated one from the Alexandria database", "space_group": "C2/m", "cell": {"a": 12.529, "b": 4.072, "c": 9.997, "beta": 92.89}, "sites": [["Y", "4i", 0.0539, 0, 0.2781], ["Y", "4i", 0.3572, 0, 0.0617], ["Y", "4i", 0.3617, 0, 0.4526], ["Te", "4i", 0.254, 0, 0.7499], ["Se", "2a", 0, 0, 0]]}}, "values": {"formation_energy_eV_per_atom": -1.147, "energy_above_hull_meV_per_atom": 34, "cohesive_energy_eV_per_atom": 4.9, "band_gap_eV": 0.0, "states_at_fermi_level_per_eV_per_atom": 0.55, "unenhanced_sommerfeld_coefficient_mJ_per_K2_per_mol_of_atoms": 1.3, "density_g_per_cm3": 5.73, "volume_Å3_per_atom": 27.94, "magnetic_order": "none", "formation_energy_with_spin_orbit_eV_per_atom": -1.143, "band_gap_with_spin_orbit_eV": 0.0, "states_at_fermi_level_with_spin_orbit_per_eV_per_atom": 0.55, "dimensions_of_bonding": 3, "is_polar": false, "nearest_neighbours_Å": {"Y–Se": 2.79, "Y–Te": 3.13}, "neighbours": {"Y1": "1 Se at 2.81 Å, 3 Te (2 at 3.16 and 1 at 3.84 Å) and 6 Y (2 at 3.48, 2 at 3.67 and 2 at 3.78 Å)", "Y2": "2 Se at 2.79 Å (94° apart), 3 Te (2 at 3.13 and 1 at 3.28 Å) and 2 Y at 3.53 Å", "Y3": "3 Te (2 at 3.16 and 1 at 3.31 Å) and 7 Y at 3.48 to 3.67 Å", "Te": "9 Y (8 at 3.13 to 3.31 and 1 at 3.84 Å)", "Se": "6 Y (4 at 2.79 and 2 at 2.81 Å) [SeY₆ octahedron, angles 85 to 95°]"}, "lowest_mixture_of_other_formulas": [{"formula": "Y2TeSe", "space_group": "P6_3/mmc", "share_of_atoms": 0.444, "formation_energy_eV_per_atom": -1.85, "structure_is_by_analogy": true}, {"formula": "Y8Te3", "space_group": "C2/m", "share_of_atoms": 0.407, "formation_energy_eV_per_atom": -0.882, "structure_is_from": "the Materials Project"}, {"formula": "Y", "share_of_atoms": 0.148}], "energy_above_that_mixture_meV_per_atom": 34}, "notes_on_the_results": {"notes": ["Through its 3 Te and 1 Se, Y1 shares edges with 6 Y, and corners with 17 Y (Y–Te/Se–Y 62 to 180°). Through its 3 Te and 2 Se, Y2 shares edges with 11 Y, and corners with 12 Y (Y–Se/Te–Y 115 to 180°). Through its 3 Te, Y3 shares edges with 4 Y, and corners with 16 Y (Y–Te–Y 62 to 138°).", "The relaxed crystal is itself among the listed phases, one from Alexandria.", "No lower state came from starting with parallel or opposed spins. The first, coarse run had moments, which died in the relaxation."], "on_the_method": {"known_error": "On compounds with a large volume per atom in our tests, it missed measured formation enthalpies by 0.06 eV per atom and volumes by 1.7% on average. Its competing phases and elements may have used any of our builds. Put on one zero, their energies agreed within 0.13 meV per atom in nine of ten, but about one magnetic run in fifty ended in another state."}}, "run_times": {"relaxation_and_ground_state": ["The learned potential PET-MAD, first guess at the structure, which DFT may not use (9 atoms): 11 s on 4 vCPUs (AMD EPYC).", "r²SCAN+rVV10 single point (9 atoms, 40 k-points, spin-polarised): 21 s on 4 vCPUs (AMD EPYC).", "r²SCAN+rVV10 single point, 11 runs: from 7 s (9 atoms, 200 k-points, light settings) to 55 s (18 atoms, 96 k-points, spin-polarised, light settings) on 16 vCPUs (AMD EPYC), summing to 4.1 min.", "r²SCAN+rVV10 relaxation, 2 runs (9 atoms, 162 k-points, spin-polarised, 7 steps): 43 to 46 s each on 16 vCPUs (AMD EPYC).", "r²SCAN+rVV10 single point with band energies (9 atoms, 200 k-points, bands at 236 k-points): 13 s on 16 vCPUs (AMD EPYC).", "r²SCAN+rVV10 single point with density of states (9 atoms, 96 k-points, 768-point k-mesh for the density of states): 12 s on 16 vCPUs (AMD EPYC).", "r²SCAN+rVV10+SOC single point with density of states (9 atoms, 96 k-points, 768-point k-mesh for the density of states): 45 s on 16 vCPUs (AMD EPYC).", "Together these used 1.8 vCPU-hours."]}}